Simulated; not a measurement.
{"formula": "Cu3V2O8", "space_group": "P2_1/c", "property": "electronic permittivity and Born charges", "method": {"name": "HSE06 perturbation theory, with the ions held, on the structure from r²SCAN, in its magnetic order", "program": "dft", "known_error": "In our tests of HSE06 on 15 magnetic insulators, beside four in which it gave no value or didn't finish, the electronic permittivity was typically 6% from the measured one, and no crystal's mean error was much over 10%, except in two compounds of Eu, whose values were 20 and 51% too high."}, "notes": ["The indices and the reflectance, at normal incidence, hold well below the gap and above the vibrations, and the polarisability is by Clausius and Mossotti's relation. A single permittivity is a mean over directions, and the single index and the reflectance follow from the mean electronic permittivity. The principal indices are listed lowest first, and the birefringence is their spread.", "Tensors have x along a and y in the plane of a and b, and a Born tensor is that of the atom at its site's listed position, with a row for each direction of the field. An element's sites are numbered in the structure's order.", "The structure's stability wasn't tested in HSE06.", "The remaining notes are on the crystal's structure and ground state.", "r²SCAN can choose the wrong magnetic order, or give one to a crystal that really has none."], "caution": "Some of these results are doubtful; see the notes after them.", "values": {"electronic_permittivity": 4.58, "refractive_index": 2.14, "principal_refractive_indices": [2.003, 2.2, 2.213], "birefringence": 0.21, "reflectance_below_the_gap": 0.132, "electronic_polarisability_Å3_per_formula_unit": 19.4, "electronic_permittivity_tensor": [[4.85, 0, -0.21], [0, 4.84, 0], [-0.21, 0, 4.06]], "born_charges_e": [{"site": "Cu1", "mean": 2.35, "tensor": [[2.14, -0.31, -0.52], [-0.39, 2.67, -0.4], [-0.84, -0.37, 2.22]]}, {"site": "Cu2", "mean": 2.37, "tensor": [[2.8, 0.15, -0.12], [-0.05, 2.54, 0.06], [0.1, -0.75, 1.77]]}, {"site": "V", "mean": 4.37, "tensor": [[4.55, 0.12, 0.08], [-0.06, 4.53, -0.21], [-0.01, -0.22, 4.02]]}, {"site": "O1", "mean": -2.17, "tensor": [[-2.65, -1.31, -0.54], [-1.4, -2.64, -0.82], [-0.51, -0.47, -1.21]]}, {"site": "O2", "mean": -2.06, "tensor": [[-1.59, 0.58, 1.05], [0.62, -2.33, -1.21], [0.9, -1.32, -2.25]]}, {"site": "O3", "mean": -1.72, "tensor": [[-0.93, -0.6, 0.47], [-0.34, -2.07, 1.22], [0.39, 1.23, -2.17]]}, {"site": "O4", "mean": -1.96, "tensor": [[-3.25, 1.18, -0.68], [1.23, -1.37, 0.47], [-0.45, 0.32, -1.26]]}]}, "structure": {"cell": {"a": 6.225, "b": 7.925, "c": 6.446, "beta": 110.2}, "sites": [["Cu", "2a", 0, 0, 0], ["Cu", "4e", 0.263, 0.2434, 0.3946], ["V", "4e", 0.2543, 0.6168, 0.1466], ["O", "4e", 0.0242, 0.7374, 0.5475], ["O", "4e", 0.2313, 0.0104, 0.8595], ["O", "4e", 0.2481, 0.0046, 0.4323], ["O", "4e", 0.4939, 0.224, 0.2636]], "relaxed_in": "r²SCAN", "starting_structure": "a measured one from the Crystallography Open Database"}, "ground_state": {"method": "r²SCAN", "program": "dft", "energy_above_hull_meV_per_atom": 1, "magnetic_order": "antiferromagnetic"}, "notes_on_the_results": {"notes": ["Where the gap without exact exchange is narrow or closed, as it is here, HSE06's electronic permittivity can be far off.", "The remaining notes are on the crystal's structure and ground state.", "Without a U, the gap in r²SCAN of a compound with moments on an open d shell can be several times too narrow."]}, "run_times": {"this_property": ["HSE06 single point (26 atoms, 36 k-points, spin-polarised): 7.4 min on 16 vCPUs (AMD EPYC).", "HSE06 DFPT permittivity and Born charges with their ground state (26 atoms, 36 k-points, spin-polarised): 6.8 h on 16 vCPUs (AMD EPYC).", "Together these used 111 vCPU-hours."]}}